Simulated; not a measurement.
{"property": "core-level binding energies and their shifts (XPS)", "surface": "bare amorphous InGaZnO₄", "species": "SiCl4 (silicon tetrachloride), after a reaction on the surface. It is split into Cl3Si (bonded to the surface's O and Zn) and Cl (bonded to the surface's Ga). Within the adsorbate 1 Si–Cl bond opened. Within the slab 1 Ga–O bond opened.", "structure_from": "r²SCAN+rVV10 in our DFT code relaxed it, after a search with a learned potential. That search was for the whole adsorbate and met this product on the way, so other products may lie lower, and the barrier to it wasn't calculated. In that functional it lies at -3.12 eV from the clean slab and the free adsorbate.", "series": ["Core levels of the products of the adsorption of the chlorosilanes on bare amorphous InGaZnO₄, changing the number of Cl", "Core levels of the products of the adsorption of the methylchlorosilanes on bare amorphous InGaZnO₄, changing the number of Cl", "Core levels of the products of the adsorption of the compounds SiX4 on bare amorphous InGaZnO₄, changing the ligands", "Core levels of the products of the adsorption of the compounds MCl4 on bare amorphous InGaZnO₄, changing the central atom M"], "slab": "The slab was cut from a glass that the learned potential PET-MAD-S 1.6 quenched from the melt, and that r²SCAN+rVV10 relaxed to zero stress. Its lower part is held, and carries three split water molecules. That potential placed the water, and annealed the slab, and r²SCAN+rVV10 then chose among several forms. Here its cell has 51 O, 12 Zn, 12 In, 12 Ga, 6 H, Si and 4 Cl in all, on 1.16 nm², which makes 0.86 of the added species per nm². This is one patch of 1.2 nm² of one glass, whose sites differ from each other and from other patches'.", "definition": "A binding energy is the energy that takes one electron out of that atom's core shell, with the other electrons relaxed and the nuclei held, as in the main line of an X-ray photoelectron spectrum (XPS). It counts from the clean face's vacuum level, with the substrate's own lines held where they are on the clean face, as spectra are aligned in practice. A measured spectrum counts from the sample's Fermi level, and so lies several eV lower, so it's the distances between the lines here, the substrate's included, that compare with one. A shift is this line less the other, so that a positive one is a higher binding energy. Its initial-state part is the change in the depth of the shell's Kohn–Sham level without a hole, and its final-state part is the rest, which is negative where the hole is better screened. Satellites, multiplets and vibrations are left out.", "method": "Plane-wave PAW DFT in VASP 6.6.1, in r²SCAN, HSE06 and PBEsol, all on that one structure, with a cutoff of 450 eV, real-space projectors, Gaussian smearing of 0.05 eV, the Γ point, and the Coulomb kernel cut off across the vacuum. The PAW files are O, Zn, In_d, Ga_d, H, Si_GW and Cl_GW. Each energy is the difference of two self-consistent total energies, with and without the hole (ΔSCF). The hole is spherical and has no spin, and the rest of the core is frozen. The runs have no spin. The electron leaves the slab. Our own classical correction turns the thin slab, with a hole in every cell, into a thick solid with one hole. It treats the hole as a charge in a layered dielectric (after Komsa and Pasquarello, Phys. Rev. Lett. 110, 095505, 2013), whose permittivity is the slab's own answer to a field in r²SCAN. With a hole the bands' fillings are held, with few or no empty bands, so VASP's warnings of too few bands and of their order are expected. The energy is minimised until a step gains under 3 meV, or for at most 16 steps (twice, if those still gain over 30), in PBEsol from the ground state's orbitals, and then in each other functional from the last one's. That aims at the state which grows out of the ground state, though where the hole pulls an empty level down, electrons can drift into it. Charges are Bader's, from critic2, and count the hole's own. They're only a rough guide to a shift, since a hole makes its atom's basin swell, and the border between two atoms of one element moves easily. So a species' gain of Bader electrons overstates what the hole draws from the slab, most of all where its atom is bonded to the surface. A bond here is a distance within about 0.4 Å of the sum of two covalent radii.", "scale": "The calculation gives only differences, so each functional is made to match one measured line of each element, which no shift depends on: Si 2p3/2 at 107.1 eV in SiH4 gas (our estimate from the 107.3 eV that Ozaki et al., 2016 give for Si 2p, which we take for the doublet's centre); Cl 2p3/2 at 207.39 eV in HCl gas (as given by Beach, 1985); Zn 2p3/2 at 1021.8 eV from the Fermi level in zinc (as given by the X-Ray Data Booklet), with HSE06 made to match r²SCAN on ZnMe2 gas instead; O 1s at 539.9 eV in H2O gas (as given by Ozaki et al., 2016); Ga 2p3/2 at 1116.4 eV from the Fermi level in gallium (as given by the X-Ray Data Booklet), with HSE06 made to match r²SCAN on GaMe3 gas instead; In 3d5/2 at 443.9 eV from the Fermi level in indium (as given by the X-Ray Data Booklet), with HSE06 made to match r²SCAN on InMe3 gas instead. ", "known_errors": "Our lab check was on OH, water and small molecules on oxides, half of them on TiO₂. r²SCAN missed 14 measured shifts between two lines of one element in one sample by 0.30 eV on average, or 11% of their mean size (HSE06 by 0.31 eV and PBEsol by 0.29 eV), and by 1.1 at most, and had the right sign in 14 of the 14 of 0.2 eV or more. It missed 4 distances between lines of unlike elements by 0.34 eV on average, or 0.16% (HSE06 by 0.26 eV and PBEsol by 0.53 eV), and by 0.5 at most. That met our own marks. It had no case like this one, with such a species on this sort of substrate, so these values' errors may be larger. The scale of Zn, Ga and In is set in a metallic crystal, and carries over to other materials less well. On such scales r²SCAN's binding energies of gases were off from measurements by -0.1 to +0.1 eV for Sn, -1.2 to -0.3 eV for Ti, -1.1 to -0.3 eV for Cr, +0.3 to +0.4 eV for Fe and +0.2 to +0.9 eV for Co (at most 0.3%), and no other element was tested. A distance between such a line and another element's has that error too, and shifts between like compounds should be surer. On the molecules by which we chose the PAW files, r²SCAN's shifts differed on average from those of all-electron PySCF, whose whole core relaxes, by 0.18 eV for Si (7%; 6 molecules; 0.11 eV in the final-state part alone), 0.09 eV for Cl (3%; 7 molecules; 0.03 eV in the final-state part alone), 0.14 eV for Zn (6%; 3 molecules; 0.29 eV in the final-state part alone), 0.03 eV for O (2%; 8 molecules; 0.05 eV in the final-state part alone), 0.04 eV for Ga (2%; 4 molecules; 0.29 eV in the final-state part alone) and 0.04 eV for In (2%; 3 molecules; 0.08 eV in the final-state part alone). In tests on a few insulators and semiconductors, a line moved by 0.03 eV on average and 0.16 at most with the holes twice as far apart, at the same coverage (21 holes, in PBEsol); by 0.03 eV on average and 0.10 at most with a thicker slab (9 holes, in PBEsol); by 0.01 eV on average and 0.08 at most with a finer k-mesh (15 holes, in PBEsol); by 0.03 eV on average and 0.13 at most with a cutoff of 600 eV and exact projectors (9 holes, in r²SCAN). Between our thin slabs of one compound, the distance of the substrate's own lines from each other varies by up to about 0.4 eV (0.7 in SrTiO₃). No shift of a surface species from a free molecule was checked against measurements, and such a one also has the error of the face's vacuum level. The lines are for this coverage, and include the field of the species in the other cells. In three PBEsol tests outside metals, a quarter of the coverage moved a line by 0.14 to 0.37 eV, or 14 to 27% of the species' change to the vacuum level. A line also depends on its structure: bonds 0.02 Å shorter moved one molecule's Hf 4f by 0.22 eV.", "substrate": {"about": "Its own lines are of a hole on one atom near the clean slab's middle, which is only 5 Å under its outermost atoms, moved by their initial-state shifts to the mean of that element's atoms there.", "binding_energy_eV": {"In 3d5/2": {"r²SCAN": 450.38, "HSE06": 450.5, "PBEsol": 450.19}, "Ga 2p3/2": {"r²SCAN": 1123.01, "HSE06": 1123.15, "PBEsol": 1122.76}, "Zn 2p3/2": {"r²SCAN": 1027.16, "HSE06": 1027.3, "PBEsol": 1027.0}, "O 1s": {"r²SCAN": 536.04, "HSE06": 536.05, "PBEsol": 536.09}}, "standard_deviation_of_those_atoms'_levels_in_r²SCAN_eV": {"In": 0.25, "Ga": 0.2, "Zn": 0.23, "O": 0.27}, "electronic_permittivity_in_the_slab's_middle_in_r²SCAN": 4.1, "change_of_the_vacuum_level_from_the_clean_face's_in_r²SCAN_eV": -0.04}, "lines": [{"line": "Si 2p3/2", "atom": "Si1", "which_is": "Si in Cl3Si, bonded to 3 Cl, and to O of the surface", "atoms_like_it_with_itself": 1, "bond_lengths_ang": {"Cl": [2.01, 2.01, 2.15], "surface O": [1.58]}, "height_over_the_clean_face's_outermost_heavy_atom_ang": 0.9, "binding_energy_eV": {"r²SCAN": 109.18, "HSE06": 109.31, "PBEsol": 108.88}, "shifts": [{"from": "free SiCl4's Si bonded to 4 Cl", "eV": {"r²SCAN": -1.02, "HSE06": -0.97, "PBEsol": -1.1}, "initial-state_part_in_r²SCAN_eV": -0.09, "final-state_part_in_r²SCAN_eV": -0.93}], "in_r²SCAN": {"bader_charge_without_and_with_the_hole_e": [2.98, 2.62], "species'_gain_of_bader_electrons_with_the_hole": 0.31, "correction_for_the_hole's_images_already_included_eV": 3.0}}, {"line": "Cl 2p3/2", "atom": "Cl2", "which_is": "Cl in Cl3Si, bonded to Si, and to Zn of the surface", "atoms_like_it_with_itself": 1, "bond_lengths_ang": {"Si": [2.15], "surface Zn": [2.44]}, "height_over_the_clean_face's_outermost_heavy_atom_ang": 0.6, "binding_energy_eV": {"r²SCAN": 206.35, "HSE06": 206.42, "PBEsol": 206.2}, "shifts": [{"from": "free SiCl4's Cl bonded to Si", "eV": {"r²SCAN": -0.36, "HSE06": -0.3, "PBEsol": -0.5}, "initial-state_part_in_r²SCAN_eV": 1.07, "final-state_part_in_r²SCAN_eV": -1.43}], "in_r²SCAN": {"bader_charge_without_and_with_the_hole_e": [-0.71, 0.0], "species'_gain_of_bader_electrons_with_the_hole": 0.19, "correction_for_the_hole's_images_already_included_eV": 2.93}}, {"line": "Cl 2p3/2", "atom": "Cl3", "which_is": "Cl, bonded to Ga of the surface", "atoms_like_it_with_itself": 1, "bond_lengths_ang": {"surface Ga": [2.13]}, "height_over_the_clean_face's_outermost_heavy_atom_ang": 0.7, "binding_energy_eV": {"r²SCAN": 204.65, "HSE06": 204.68, "PBEsol": 204.62}, "shifts": [{"from": "free SiCl4's Cl bonded to Si", "eV": {"r²SCAN": -2.06, "HSE06": -2.04, "PBEsol": -2.08}, "initial-state_part_in_r²SCAN_eV": -0.81, "final-state_part_in_r²SCAN_eV": -1.25}], "in_r²SCAN": {"bader_charge_without_and_with_the_hole_e": [-0.58, 0.13], "species'_gain_of_bader_electrons_with_the_hole": 0.27, "correction_for_the_hole's_images_already_included_eV": 2.9}}, {"line": "Cl 2p3/2", "atom": "Cl4", "which_is": "Cl in Cl3Si, bonded to Si", "atoms_like_it_with_itself": 2, "bond_lengths_ang": {"Si": [2.01]}, "height_over_the_clean_face's_outermost_heavy_atom_ang": 0.7, "binding_energy_eV": {"r²SCAN": 205.89, "HSE06": 205.92, "PBEsol": 205.77}, "shifts": [{"from": "free SiCl4's Cl bonded to Si", "eV": {"r²SCAN": -0.83, "HSE06": -0.8, "PBEsol": -0.92}, "initial-state_part_in_r²SCAN_eV": 0.19, "final-state_part_in_r²SCAN_eV": -1.02}], "in_r²SCAN": {"bader_charge_without_and_with_the_hole_e": [-0.72, 0.04], "species'_gain_of_bader_electrons_with_the_hole": 0.13, "range_of_the_like_atoms'_initial-state_shifts_from_this_one_eV": [0.0, 0.07], "correction_for_the_hole's_images_already_included_eV": 3.0}}, {"line": "Zn 2p3/2", "atom": "Zn5", "which_is": "surface Zn bonded to 3 O, and to Cl of the species", "atoms_like_it_with_itself": 1, "bond_lengths_ang": {"O": [1.88, 1.91, 1.98], "species Cl": [2.44]}, "height_over_the_clean_face's_outermost_heavy_atom_ang": -1.7, "binding_energy_eV": {"r²SCAN": 1027.64, "HSE06": 1027.78, "PBEsol": 1027.47}, "shifts": [{"from": "the substrate's own line", "eV": {"r²SCAN": 0.48, "HSE06": 0.49, "PBEsol": 0.47}, "initial-state_part_in_r²SCAN_eV": 0.42, "final-state_part_in_r²SCAN_eV": 0.06}], "in_r²SCAN": {"bader_charge_without_and_with_the_hole_e": [1.28, 1.86], "correction_for_the_hole's_images_already_included_eV": 2.67}}, {"line": "O 1s", "atom": "O6", "which_is": "surface O bonded to Ga, and to Si of the species", "atoms_like_it_with_itself": 1, "bond_lengths_ang": {"Ga": [1.81], "species Si": [1.58]}, "height_over_the_clean_face's_outermost_heavy_atom_ang": -0.2, "binding_energy_eV": {"r²SCAN": 537.37, "HSE06": 537.4, "PBEsol": 537.35}, "shifts": [{"from": "the substrate's own line", "eV": {"r²SCAN": 1.33, "HSE06": 1.35, "PBEsol": 1.26}, "initial-state_part_in_r²SCAN_eV": 0.37, "final-state_part_in_r²SCAN_eV": 0.96}], "in_r²SCAN": {"bader_charge_without_and_with_the_hole_e": [-1.45, -0.84], "correction_for_the_hole's_images_already_included_eV": 2.87}}, {"line": "Ga 2p3/2", "atom": "Ga7", "which_is": "surface Ga bonded to 3 O, and to Cl of the species", "atoms_like_it_with_itself": 1, "bond_lengths_ang": {"O": [1.81, 1.87, 1.89], "species Cl": [2.13]}, "height_over_the_clean_face's_outermost_heavy_atom_ang": -1.1, "binding_energy_eV": {"r²SCAN": 1123.68, "HSE06": 1123.81, "PBEsol": 1123.45}, "shifts": [{"from": "the substrate's own line", "eV": {"r²SCAN": 0.67, "HSE06": 0.66, "PBEsol": 0.69}, "initial-state_part_in_r²SCAN_eV": 0.38, "final-state_part_in_r²SCAN_eV": 0.29}], "in_r²SCAN": {"bader_charge_without_and_with_the_hole_e": [1.83, 2.2], "correction_for_the_hole's_images_already_included_eV": 2.73}}], "agreement_of_the_functionals": {"shifts_whose_sign_they_agree_on": 7, "shifts_whose_sign_they_disagree_on": 0, "their_mean_span": "0.09 eV, or 9% of the shifts' mean size"}, "clean_face's_top_atoms'_binding_energies_in_r²SCAN_eV": ["Ga bonded to 4 O, 2.5 Å deep: 1122.68", "Ga bonded to 4 O, 1.2 Å deep: 1123.17", "Zn bonded to 3 O, 3.0 Å deep: 1027.48", "Zn bonded to 3 O, 1.9 Å deep: 1028.13", "O bonded to Ga and In, 0.0 Å deep: 535.19", "O bonded to 2 Ga and Zn, 3.1 Å deep: 536.43", "O bonded to Zn and 2 Ga, 0.9 Å deep: 537.14", "O bonded to Ga, Zn and In, 2.0 Å deep: 536.06", "O bonded to Ga, Zn and In, 2.1 Å deep: 536.50", "O bonded to 3 Ga, 2.8 Å deep: 535.98", "O bonded to 3 Ga, 1.5 Å deep: 537.15", "O bonded to 2 Ga, 0.4 Å deep: 535.70"], "structure": {"about": "In Å, with z along the outward normal. The atoms with lines are numbered, and the rest of the species and the slab's nearest atoms follow.", "cell_ang": [[10.829, 0.0, 0.0], [0.318, 10.751, 0.0], [0.0, 0.0, 25.0]], "atoms": ["Si1 0.00 0.00 0.00", "Cl2 2.12 -0.24 -0.30", "Cl3 0.53 -3.72 -0.14", "Cl4 -0.32 1.98 -0.14", "Zn5 2.45 0.58 -2.57", "O6 -0.75 -0.85 -1.10", "Ga7 1.63 -3.67 -1.96", "Cl -0.33 -0.64 1.87", "O 1.03 -2.50 -3.20", "Ga -0.16 -1.12 -2.79", "O 2.03 -5.40 -2.54", "O 2.84 2.41 -2.81", "O 3.50 -3.49 -1.75", "O 0.70 0.39 -3.31", "O 3.73 -0.73 -3.34", "Ga 3.86 -5.29 -2.07", "Ga 3.25 -0.98 -5.12", "O -1.26 -1.77 -4.10", "In 4.06 2.51 -4.57", "O 3.36 0.78 -5.67", "Ga 1.36 -6.96 -3.19", "Zn 5.75 0.11 -3.17", "O -2.69 3.77 -1.75", "Zn 4.68 -2.25 -2.38", "O -0.39 -7.36 -3.28", "O 0.21 -4.59 -5.02", "O 5.62 1.96 -3.21", "Ga 0.12 -2.75 -5.02", "In -0.19 1.73 -4.63"]}, "run_times": ["the ground state of a slab in VASP, in PBEsol and then r²SCAN and then HSE06, with its answer to a field (98 atoms): 1,588 s on 16 vCPUs (Intel Xeon).", "a core hole of a slab in VASP, in PBEsol and then r²SCAN and then HSE06, 7 runs (98 atoms): 730 to 1,361 s each on 16 vCPUs (AMD EPYC, Intel Xeon)."]}